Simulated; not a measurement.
{"formula": "Sc2RhAl", "space_group": "F-43m", "property": "Bader charges", "method": {"name": "r²SCAN, with Bader's analysis of the density", "program": "our DFT code", "known_error": "In our tests on over 100 crystals, our DFT code's and VASP's mean charges of an element differed by 0.01 e in the median, and by about 0.3 e at most, in perchlorates, where our DFT code's match a calculation with all the electrons."}, "notes": ["Sites are numbered by element in the order of the structure's list, and are given only where an element's atoms differ by 0.05 e or more.", "A Bader charge is not an oxidation state: in a salt it's usually smaller, and in an alloy it also counts how the atoms share the space.", "Our own script averages the atoms' charges, and gives any maximum of the density on a bond between two like atoms of a non-metal or metalloid to those atoms.", "The remaining notes are on the crystal's structure and ground state.", "In an intermetallic compound, boride, carbide or silicide of a transition metal, the gap in r²SCAN can be too wide as well as too narrow."], "caution": "The crystal's structure or ground state is in some doubt; see the notes after the results.", "values": {"mean_charges_e": {"Sc": 1.32, "Rh": -2.6, "Al": -0.04}, "charges_of_unlike_sites_e": {"Sc1": 1.29, "Sc2": 1.35}, "mean_basin_volumes_Å3": {"Sc": 11.5, "Rh": 28.6, "Al": 16.5}}, "structure": {"cell": {"a": 6.485}, "sites": [["Sc", "4a", 0, 0, 0], ["Sc", "4c", 0.25, 0.25, 0.25], ["Rh", "4b", 0.5, 0.5, 0.5], ["Al", "4d", 0.75, 0.75, 0.75]], "relaxed_in": "r²SCAN", "starting_structure": "a calculated one from the Open Quantum Materials Database"}, "ground_state": {"method": "r²SCAN", "program": "our DFT code", "energy_above_hull_meV_per_atom": 89, "magnetic_order": "none"}, "notes_on_the_results": {"notes": ["The remaining notes are on the crystal's structure and ground state.", "Another structure of this formula, one from Alexandria in space group P4/mmm, lies 60 meV per atom below the crystal."]}, "run_times": {"this_property": ["Our DFT code, r²SCAN single point with Bader charges (4 atoms, 8×8×8 k-mesh): 10 s on 4 vCPUs (Intel Xeon)."]}}